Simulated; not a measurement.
{"formula": "CaEr2S4", "space_group": "Pnma", "property": "electronic permittivity and Born charges", "method": {"name": "HSE06 perturbation theory, with the ions held, on the structure from r²SCAN", "program": "our DFT code", "known_error": "In our tests of HSE06 on 19 crystals without moments, the electronic permittivity was typically 2% from the measured one, and at worst 35% too low, but no tested crystal had 4f in the core."}, "notes": ["The indices and the reflectance, at normal incidence, hold well below the gap and above the vibrations, and the polarisability is by Clausius and Mossotti's relation. A single permittivity is a mean over directions, and the single index and the reflectance follow from the mean electronic permittivity. The principal indices are listed lowest first, and the birefringence is their spread.", "Tensors have x along a and y in the plane of a and b, and a Born tensor is that of the atom at its site's listed position, with a row for each direction of the field. An element's sites are numbered in the structure's order.", "The structure's stability wasn't tested in HSE06.", "The remaining notes are on the crystal's structure and ground state.", "Er is calculated as trivalent, with its 4f electrons held in the core, so their moment and levels are left out. Its PAW file is pslibrary's, regenerated with an added f projector that was set by agreement with VASP.", "The gap in r²SCAN is typically 20 to 30% too narrow, by our tests."], "caution": "Some of these results are doubtful; see the notes after them.", "structure": {"cell": {"a": 12.871, "b": 3.861, "c": 13.034}, "sites": [["Ca", "4c", 0.1307, 0.25, 0.0828], ["Er", "4c", 0.3533, 0.25, 0.2975], ["Er", "4c", 0.3927, 0.25, 0.9168], ["S", "4c", 0.0301, 0.25, 0.8818], ["S", "4c", 0.2426, 0.25, 0.4739], ["S", "4c", 0.2825, 0.25, 0.7379], ["S", "4c", 0.4663, 0.25, 0.1177]], "relaxed_in": "r²SCAN", "starting_structure": "a calculated one from the Materials Project"}, "values": {"electronic_permittivity": 5.34, "refractive_index": 2.31, "principal_refractive_indices": [2.259, 2.319, 2.356], "birefringence": 0.097, "reflectance_below_the_gap": 0.157, "electronic_polarisability_Å3_per_formula_unit": 22.9, "electronic_permittivity_tensor": [[5.38, 0, 0], [0, 5.55, 0], [0, 0, 5.1]], "born_charges_e": [{"site": "Ca", "mean": 2.67, "tensor": [[2.68, 0, -0.11], [0, 2.55, 0], [-0.1, 0, 2.78]]}, {"site": "Er1", "mean": 3.7, "tensor": [[3.58, 0, -0.48], [0, 4.21, 0], [-0.46, 0, 3.32]]}, {"site": "Er2", "mean": 3.65, "tensor": [[3.88, 0, 0.55], [0, 4.09, 0], [0.53, 0, 2.98]]}, {"site": "S1", "mean": -2.53, "tensor": [[-2.59, 0, 0.48], [0, -3.0, 0], [0.3, 0, -1.99]]}, {"site": "S2", "mean": -2.47, "tensor": [[-2.6, 0, -0.03], [0, -2.79, 0], [-0.1, 0, -2.01]]}, {"site": "S3", "mean": -2.48, "tensor": [[-2.38, 0, 0.03], [0, -2.74, 0], [0.06, 0, -2.31]]}, {"site": "S4", "mean": -2.55, "tensor": [[-2.56, 0, 0.3], [0, -2.31, 0], [0.35, 0, -2.78]]}]}, "ground_state": {"method": "r²SCAN", "program": "our DFT code", "energy_above_hull_meV_per_atom": 0, "magnetic_order_without_4f_moments": "none"}, "notes_on_the_results": {"notes": ["The field's k-mesh was a little too coarse. So HSE06's response is corrected by two thirds of the change that r²SCAN shows from that mesh to a converged one, since HSE06's electronic permittivity changed by about that share in our tests. Uncorrected, the mean electronic permittivity is 5.20.", "The remaining notes are on the crystal's structure and ground state.", "Learned potentials relaxed some other structures of this formula and put them higher, and DFT didn't calculate them, so one may still be lower."]}, "run_times": {"this_property": ["Our DFT code, HSE06 single point (28 atoms, 6 k-points): 2.3 min on 16 vCPUs (AMD EPYC).", "Our DFT code, HSE06 DFPT permittivity and Born charges with their ground state (28 atoms, 6 k-points): 13 min on 32 vCPUs (AMD EPYC).", "Our DFT code, r²SCAN DFPT permittivity and Born charges with their ground state, 2 runs (28 atoms): 63 s (6 k-points) and 8.3 min (24 k-points, 160-point k-mesh for the field's response in a reduced basis) on 16 vCPUs (AMD EPYC).", "Together these used 10 vCPU-hours."]}}